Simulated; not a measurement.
{"formula": "Tl2SeBr6", "space_group": "P2_1/c", "property": "relaxed structure and formation energy", "method": {"name": "r²SCAN+rVV10", "program": "our DFT code"}, "notes": ["The values with spin–orbit coupling rest on a further run, with no atom moved. All the others leave it out. In our tests on six compounds, our DFT code and VASP differed by 0.01 eV per atom on average in the coupling's effect on the formation energy.", "The hull is built from a list of measured and predicted phases of these elements, in the same method. Most of those were relaxed by a learned potential and then loosely by DFT, which in a few left the potential's cell as it was.", "Without spin–orbit coupling, which lowers free atoms of Tl, Pb, Bi and Po, the cohesive energy is too high.", "A label such as Br1 counts that element's sites, in the structure's order.", "The formation energy is relative to hcp Tl, trigonal Se and solid Br₂.", "Without spin–orbit coupling, the gap in r²SCAN+rVV10 of a halide of Tl or Pb is typically about 10% too narrow."], "structure": {"cell": {"a": 7.214, "b": 7.231, "c": 12.693, "beta": 124.29}, "sites": [["Tl", "4e", 0.2602, 0.0287, 0.7508], ["Se", "2a", 0, 0, 0], ["Br", "4e", 0.2135, -0.0044, 0.2453], ["Br", "4e", 0.2313, 0.719, 0.0124], ["Br", "4e", 0.2974, 0.2193, 0.017]], "relaxed_in": "r²SCAN+rVV10", "before_relaxation": {"source": "a calculated one from the Open Quantum Materials Database", "space_group": "P2_1/c", "cell": {"a": 7.349, "b": 7.836, "c": 12.771, "beta": 124.35}, "sites": [["Tl", "4e", 0.2725, 0.0778, 0.7498], ["Se", "2a", 0, 0, 0], ["Br", "4e", 0.182, 0.0023, 0.244], ["Br", "4e", 0.2227, 0.7245, 0.0271], ["Br", "4e", 0.3191, 0.1905, 0.0318]]}}, "values": {"formation_energy_eV_per_atom": -0.555, "energy_above_hull_meV_per_atom": 0, "cohesive_energy_eV_per_atom": 2.37, "band_gap_eV": 1.8, "gap_is_direct": false, "least_direct_gap_eV": 2.06, "density_g_per_cm3": 5.87, "volume_Å3_per_atom": 30.39, "magnetic_order": "none", "formation_energy_with_spin_orbit_eV_per_atom": -0.512, "band_gap_with_spin_orbit_eV": 1.75, "least_direct_gap_with_spin_orbit_eV": 1.98, "dimensions_of_bonding": 3, "is_polar": false, "nearest_neighbours_Å": {"Se–Br": 2.58, "Tl–Br": 3.39}, "neighbours": {"Tl": "10 Br at 3.39 to 3.80 Å [2 more Br at 4.11 to 4.16 Å]", "Se": "6 Br at 2.58 Å [SeBr₆ octahedron]", "Br1": "1 Se at 2.58 Å and 4 Tl (2 at 3.45, 1 at 3.77 and 1 at 3.80 Å)", "Br2": "1 Se at 2.58 Å and 3 Tl (1 at 3.42, 1 at 3.50 and 1 at 3.66 Å)", "Br3": "1 Se at 2.58 Å and 3 Tl (1 at 3.39, 1 at 3.52 and 1 at 3.62 Å)"}, "lowest_mixture_of_other_formulas": [{"formula": "Tl2Br3", "space_group": "C2/c", "share_of_atoms": 0.556, "formation_energy_eV_per_atom": -0.826, "structure_is_from": "the Materials Project"}, {"formula": "SeBr4", "space_group": "C2/c", "share_of_atoms": 0.417, "formation_energy_eV_per_atom": -0.154, "structure_is_by_analogy": true}, {"formula": "Se", "share_of_atoms": 0.028}], "energy_above_that_mixture_meV_per_atom": -32}, "notes_on_the_results": {"notes": ["DFT reaches this structure both by itself and after a learned potential has taken the relaxation's first steps. No distortion of lower symmetry was looked for, except any that an order of spins or orbitals brings, so the crystal may be unstable against one.", "Through its 10 Br, Tl shares faces with 2 Tl and 2 Se, edges with 4 Tl and 2 Se, and corners with 8 Tl. Through its 6 Br, Se shares faces with 4 Tl, and edges with 4 Tl.", "Another structure of this formula, one built by analogy with a form of Tl₂TeBr₆, in space group P4/mnc, is level with the crystal, and has nearly the same volume.", "No moments survive from a start with parallel spins.", "The band gap is indirect, from a point near k = (0.32, 0.37, −0.4) to the zone-boundary point k = (0.5, 0, 0). The least direct gap lies at a point near k = (0.01, 0.37, −0.36). Here k is in the reciprocal axes of the conventional cell."], "on_the_method": {"known_error": "On compounds with a large volume per atom in our tests, it missed measured formation enthalpies by 0.06 eV per atom and volumes by 1.7% on average. Its competing phases and elements may have used any of our builds. Put on one zero, their energies agreed within 0.13 meV per atom in nine of ten, but about one magnetic run in fifty ended in another state."}}, "run_times": {"relaxation_and_ground_state": ["The learned potential PET-MAD, first guess at the structure, which DFT may not use (18 atoms): 10 s on 4 vCPUs (Intel Xeon).", "Our DFT code, r²SCAN+rVV10 single point, 2 runs (18 atoms, spin-polarised): 13 s (18 k-points) and 15 s (24 k-points) on 16 vCPUs (Intel Xeon).", "Our DFT code, r²SCAN+rVV10 single point (18 atoms, 12 k-points): 17 s on 4 vCPUs (Intel Xeon).", "Our DFT code, r²SCAN+rVV10 relaxation, 4 runs (18 atoms): from 7 s (72 k-points, 2 steps) to 20 s (24 k-points, 7 steps) on 16 vCPUs, summing to 50 s.", "Our DFT code, r²SCAN+rVV10 single point with band energies, 4 runs (18 atoms, 24 k-points): from 12 s (bands at 30 k-points) to 20 s (bands at 59 k-points) on 16 vCPUs, summing to 66 s.", "Our DFT code, r²SCAN+rVV10+SOC single point with band energies (18 atoms, 12 k-points, bands at 15 k-points): 23 s on 16 vCPUs (Intel Xeon).", "Together these used 46 vCPU-minutes."]}}